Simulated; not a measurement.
{"formula": "HfV2O7", "space_group": "Pa-3", "property": "point defect", "of": {"defect": "V vacancy"}, "method": {"name": "r²SCAN supercell at one k-point, searched from several starting structures in PBEsol, corrected for its size, and set against HSE06's band edges", "program": "VASP 6.6.1, with our DFT code for the band edges and the permittivity, and pydefect 0.10.1 for the correction", "known_error": "This sort of defect wasn't checked systematically, but donors' levels deeper than 0.1 eV were 0.4 eV from measured ones on average, and anion vacancies' 0.6 eV; formation energies were 0.5 eV off for Schottky and Frenkel pairs, nearly all in halides, and a like calculation of neutral oxygen vacancies was 0.8 eV off."}, "notes": ["Only the nearest neighbours are listed, so longer bonds may be left out.", "The remaining notes are on the crystal's structure and ground state.", "In our tests on thirteen oxides of pentavalent V, the gap in r²SCAN was from 13% narrower than the measured one to 30% wider, and more often wider."], "caution": "Some of these results are doubtful; see the notes after them.", "values": {"stable_charges": null, "transition_levels": null, "formation_energy_with_fermi_level_at_valence_band_top_eV": null, "formation_energy_with_fermi_level_in_mid_gap_eV": null}, "structure": {"cell": {"a": 8.874}, "sites": [["Hf", "4a", 0, 0, 0], ["V", "8c", 0.3854, 0.3854, 0.3854], ["O", "4b", 0.5, 0.5, 0.5], ["O", "24d", 0.0634, 0.7039, 0.4078]], "relaxed_in": "r²SCAN", "starting_structure": "a calculated one from the Materials Project"}, "ground_state": {"method": "r²SCAN", "program": "our DFT code", "energy_above_hull_meV_per_atom": 0, "magnetic_order": "none"}, "notes_on_the_results": {"notes": ["Charges from +3 to −5 were calculated, in a supercell of 80 atoms whose images lie 12.6 Å apart. There, at one mean-value k-point, away from Γ, VASP relaxed 59 defect structures with PBEsol, and then, with r²SCAN, the best at each charge that the defect held. A relaxation stops, often at its first step in the second functional, once it is predicted to gain under 4 meV more in the first or 8 meV in the second, and that gain is counted. One that runs out of steps may have up to 50 meV left. The size correction (after Kumagai and Oba) uses a static permittivity of 14.4.", "The band edges are HSE06's, by our DFT code, 4.1 eV apart. Aligned by the mean electrostatic potential, HSE06's valence-band top lies 0.68 eV below r²SCAN's, and its conduction-band bottom 0.47 eV above r²SCAN's, whose gap is 3.00 eV with the supercell's settings. These values leave out spin–orbit coupling, which hardly changes the ground state's gap. Unless it is said below, a deep level stays put while those edges move, so its depth changes by that edge's shift.", "The defect's levels aren't settled, since at a charge of −1 and −2 a run didn't finish or didn't settle.", "The study goes on without counting those runs of the defect, so none of the numbers below is settled. As the Fermi level rises through the gap, the defect's charge goes from +3 to +2, then 0, then −1, then −3, then −5. (+3/+2) lies 0.45 eV above the valence-band top and 3.70 eV below the conduction-band bottom. (+2/0) lies 1.81 eV above the valence-band top and 2.33 eV below the conduction-band bottom. It takes more than one electron at once (negative U), and there the charge +1 lies 0.35 eV higher. (0/−1) lies 3.02 eV above the valence-band top and 1.12 eV below the conduction-band bottom. (−1/−3) lies 3.69 eV above the valence-band top and 0.45 eV below the conduction-band bottom. It takes more than one electron at once (negative U), and there the charge −2 lies 0.27 eV higher. (−3/−5) lies 4.12 eV above the valence-band top and 0.03 eV below the conduction-band bottom. It takes more than one electron at once (negative U), and there the charge −4 lies 0.36 eV higher.", "At a charge of −5, its 4 nearest O (at first 1.68 to 1.76 Å away) move by up to 0.5 Å outwards. At a charge of −3, one O atom nearby moves 1.1 Å, and then has 1 O at 1.41 Å, while 2 other O atoms move 0.6 to 0.9 Å. At a charge of −1, one O atom nearby moves 2.7 Å, into the empty site, and then has 2 O at 1.43 Å. At a charge of 0, with one unpaired electron and 98% of the atoms' spin on three O, one O atom nearby moves 2.8 Å, into the empty site, and then has 2 O at 1.36 Å. At a charge of +2, with one unpaired electron and 86% of the atoms' spin on two O, one O atom nearby moves 2.9 Å, into the empty site, and then has 1 O at 1.26 Å, while one other O atom moves 1.7 Å, and 4 atoms have between them formed 2 O–O bonds of 1.26 to 1.33 Å.", "Formation energy, not settled: 6.23 eV with the Fermi level in mid-gap (2.17 eV at the valence-band top and 4.15 eV at the conduction-band bottom), under the conditions of growth that favour the defect most, with a chemical potential, counted from the element at 0 K, of −6.13 eV for V, in equilibrium with O₂ gas at 1000 K and 1 bar and solid HfO₂ from the Materials Project. Under the conditions that favour it least, it costs 2.22 eV more.", "At a charge of +1 the defect can capture a hole from the valence-band top, which frees 2.16 eV. Its luminescence isn't settled, since its levels aren't, so these numbers are only for information. The atoms then move, by 6.3 amu^½ Å in mass-weighted distance, and give 1.74 eV to phonons, so the emission peaks at 0.42 eV. Of that relaxation, 0.26 eV is the correction for the cell's size, mostly for the ions' polarisation beyond it. The motion and its forces are only those within the cell. By the forces that set off that motion, the phonons' mean energy is 28 meV, and so the Huang–Rhys factor is 61. That makes the band 0.52 eV wide at half its height in the cold, and 0.74 eV at 300 K. The two states' parabolas cross 0.03 eV up, which is the classical barrier to capture without light. Any error in HSE06's gap passes into these energies. This capture is at the level (+2/+1), 2.16 eV above the valence-band top and 1.98 eV below the conduction-band bottom. That isn't among the levels above, since the state at a charge of +1 misses being stable by 0.35 eV where it comes nearest. In that state, one O atom nearby moves 2.5 Å, into the empty site, and then has 2 O at 1.36 to 1.43 Å, while one other O atom moves 2.0 Å, and 4 atoms have between them formed 3 O–O bonds of 1.36 to 1.52 Å.", "At a charge of −1 and −2 at least one starting structure didn't settle, or rearranged the whole cell, and is left out. At a charge of −3 or above, the vacancy's holes can bond the anions around it in many ways. So further starting structures brought those anions together, or moved one towards the empty site. The most promising new structures, if any, were also relaxed in r²SCAN, and count where it finds them clearly lower. A still lower one isn't ruled out. That near the conduction-band bottom, and at so high a charge, (−3/−5) may not lie in the gap at all, given the error of the correction for the cell's size. At a charge of −5 the correction for the cell's size is 2.8 eV. It takes the charge as a point, and hasn't been tested here at so high a charge, so what rests on that state is less sure than usual. Not every starting structure settled in the search for a distortion that traps a hole at a charge of −5, so a lower state at a charge of −4 may have been missed.", "These further numbers aren't settled. At a charge of −4 the search for a trapped hole found one that is bound by 3.36 eV, but its level reached the gap's other edge, where this method can't follow it."]}, "run_times": {"this_property": ["Our DFT code, HSE06 single point with band energies (40 atoms, 3×3×3 k-mesh, bands at 1 k-point): 2.8 min on 32 vCPUs (AMD EPYC).", "Our DFT code, r²SCAN single point with band energies (40 atoms, 32 k-points, bands at 4 k-points): 17 s on 4 vCPUs (AMD EPYC 9R45).", "Our DFT code, r²SCAN DFPT Γ-point phonons, permittivity and Born charges with their ground state (40 atoms, 3×3×3 k-mesh, further k-points of its own for the field's response): 12 min on 4 vCPUs (Intel Xeon Platinum 8259CL).", "pydefect, finite-size charge corrections, 76 runs: 2 to 4 s each on 4 vCPUs, summing to 3.0 min.", "Its runs, timed or not, include those on the perfect crystal, and any on an element, but not those behind its hull of competing phases."]}}